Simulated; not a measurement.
{"formula": "Na5GaGe2", "space_group": "P2_1/m", "property": "relaxed structure and formation energy", "method": {"name": "r²SCAN", "program": "dft", "known_error": "On alloys and other crystals with few anions or none in our tests, it missed measured formation enthalpies by 0.05 eV per atom and volumes by 1.5% on average. Its competing phases and elements may have used one too. Put on one zero, their energies agreed within 0.13 meV per atom in nine of ten, but about one magnetic run in fifty ended in another state."}, "notes": ["A learned potential took the relaxation's first steps, and DFT finished it. No distortion of lower symmetry was looked for, except any that an order of spins or orbitals brings, so the crystal may be unstable against one.", "The hull is built from a list of measured and predicted phases of these elements, in the same method. Most of those were relaxed by a learned potential and then loosely by DFT, which in a few left the potential's cell as it was.", "A label such as Na1 counts that element's sites, in the structure's order.", "The formation energy is relative to bcc Na, α-Ga and diamond Ge.", "Our list of phases has no other structure of this formula, so none was compared."], "caution": "Some of these results are doubtful; see the notes after them.", "values": {"formation_energy_eV_per_atom": -0.198, "energy_above_hull_meV_per_atom": 0, "cohesive_energy_eV_per_atom": 2.19, "band_gap_eV": 0.43, "gap_is_direct": false, "least_direct_gap_eV": 0.86, "density_g_per_cm3": 2.61, "volume_Å3_per_atom": 26.28, "magnetic_order": "none", "dimensions_of_bonding": 3, "is_polar": false, "nearest_neighbours_Å": {"Ga–Ge": 2.33, "Na–Ge": 2.94}, "neighbours": {"Na1": "3 Ge (1 at 2.94 and 2 at 2.98 Å), 8 Na at 3.55 to 3.93 Å and 1 Ga at 3.65 Å", "Na2": "3 Ge (1 at 3.06, 1 at 3.14 and 1 at 3.26 Å), 3 Ga (1 at 3.22, 1 at 3.26 and 1 at 3.47 Å) and 6 Na at 3.25 to 3.71 Å", "Na3": "4 Ge (3 at 3.12 to 3.20 and 1 at 3.70 Å), 8 Na at 3.20 to 3.93 Å and 1 Ga at 3.50 Å", "Ga": "2 Ge at 2.33 and 2.34 Å (178° apart) and 8 Na at 3.22 to 3.50 Å", "Ge1": "1 Ga at 2.33 Å and 9 Na (7 at 2.94 to 3.26 and 2 at 3.70 Å)", "Ge2": "1 Ga at 2.34 Å and 8 Na at 2.98 to 3.16 Å"}, "lowest_mixture_of_other_formulas": [{"formula": "Na6GaGe2", "space_group": "R-3m", "share_of_atoms": 0.728, "formation_energy_eV_per_atom": -0.15, "structure_is_from": "Alexandria"}, {"formula": "Na10Ga6Ge3", "space_group": "P4_2/mnm", "share_of_atoms": 0.14, "formation_energy_eV_per_atom": -0.199, "structure_is_by_analogy": true}, {"formula": "NaGe", "space_group": "P2_1/c", "share_of_atoms": 0.132, "formation_energy_eV_per_atom": -0.212, "structure_is_from": "the Materials Project"}], "energy_above_that_mixture_meV_per_atom": -33}, "structure": {"cell": {"a": 5.586, "b": 9.226, "c": 8.24, "beta": 98.03}, "sites": [["Na", "2e", 0.0665, 0.25, 0.4828], ["Na", "4f", 0.1808, 0.573, 0.8853], ["Na", "4f", 0.4052, 0.5768, 0.3108], ["Ga", "2e", 0.3101, 0.25, 0.0947], ["Ge", "2e", 0.07, 0.25, 0.8396], ["Ge", "2e", 0.5398, 0.25, 0.3548]], "relaxed_in": "r²SCAN", "before_relaxation": {"source": "a calculated one from the Materials Project", "space_group": "P2_1/m", "cell": {"a": 5.653, "b": 9.298, "c": 8.337, "beta": 97.52}, "sites": [["Na", "2e", 0.0668, 0.25, 0.4822], ["Na", "4f", 0.1797, 0.5725, 0.8841], ["Na", "4f", 0.4054, 0.5761, 0.3108], ["Ga", "2e", 0.3097, 0.25, 0.0935], ["Ge", "2e", 0.0683, 0.25, 0.8385], ["Ge", "2e", 0.5382, 0.25, 0.3549]]}}, "notes_on_the_results": {"notes": ["With a gap as narrow as this crystal's, r²SCAN can put the wrong valley lowest, as it does in Ge.", "The relaxed crystal is itself among the listed phases, one from the Materials Project, and the Materials Project or the COD lists a sample in its space group.", "No moments survive from a start with parallel spins.", "The band gap is indirect, from a point near k = (0.19, 0, −0.48) to Γ. The least direct gap lies at a point near k = (0, 0.42, 0). Here k is in the reciprocal axes of the conventional cell.", "In r²SCAN, a gap as narrow as this crystal's is often half the real one, or less."]}, "run_times": {"relaxation_and_ground_state": ["r²SCAN single point (16 atoms, 24 k-points, spin-polarised): 20 s on 4 vCPUs (AMD EPYC).", "r²SCAN single point (16 atoms, 84 k-points): 8 s on 16 vCPUs (AMD EPYC).", "r²SCAN relaxation (16 atoms, 48 k-points, 5 steps): 12 s on 16 vCPUs (AMD EPYC).", "r²SCAN single point with band energies, 3 runs (16 atoms, 60 k-points): from 7 s (bands at 39 k-points) to 16 s (bands at 124 k-points) on 16 vCPUs (AMD EPYC), summing to 33 s.", "Together these used 15 vCPU-minutes."]}}